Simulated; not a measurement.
{"material": "Au(111) on ScPO₄(100) (zircon structure)", "family": "metal films on oxides and halides", "design": {"metal": "Au(111)", "substrate": "ScPO4(100)"}, "interface": "Au(111) on ScPO₄(100) (zircon structure)", "metal_structure": "fcc", "model": "A clean film on a clean face, at 0 K. It is strained to a common cell with at least six of its atoms to a layer, and never to a smaller one or a multiple of that, even where the two lattices match, so it usually meets the face at many different sites. The work of adhesion is the work to part them, or twice the metal's surface energy if that is less. The contact angle follows from it by the Young–Dupré equation.", "method": "r²SCAN+rVV10 with PAW at 450 eV, in the DFT code. The learned potential PET-MAD searched for the face's reconstruction and the film's placing, and DFT relaxed the lowest that it found, with the ceramic's lower half held and the film's outer layers rigid. There is no dipole correction. Each material's crystal and surface energy, and an insulator's band edges, were calculated once beforehand, and aren't among this design's timed runs.", "check_against_measurements": {"summary": "The work of adhesion was compared with published wetting, mostly read at second hand (Harding 1970, Ogino 1973, Li 1992, Gladkikh 2015, and others). Nearly all is of liquid drops, whose works were divided by 0.78, the median ratio of the liquids' measured tensions to the calculated surface energies. On 46 pairs, changes were 0.73 J/m² off, against 0.84 for predicting none, but changes of substrate alone were no better than predicting none, and Fe, Co and Ni on silica came out about 1 J/m² too low. So the least change is supported only for a change of metal. A single contact angle, fitted to all pairs, does better, at 0.60. Pairs that reacted in the laboratory were left out, though some are allowed here, such as Ti on MgO. The angle was not scored, and the height and the barrier are unchecked. Three pairs that were found later, on Y₂O₃ and BaTiO₃, were missed by 0.4 to 0.6 J/m², and leave those figures nearly as they are. Only 16 of the listed crystals were compared, so the rest are unchecked, as are films of Sb, Bi and compounds.", "properties": {"work of adhesion": {"bar": "missed, with an error in a change of 0.73 J/m² where at most 0.45 was allowed, and 73% of signs right where 80% were needed", "least_change_taken_as_resolved": "0.8 J/m²"}}, "failed": {"a work of adhesion's change between two substrates": "an error in a change of 0.68 J/m², against a bar of 0.45 and 0.60 for predicting no change"}}, "work_of_adhesion_J_per_m2": 0.48, "work_to_part_J_per_m2": 0.48, "work_to_part_before_sides_relax_J_per_m2": 0.5, "work_to_part_by_PET_MAD_J_per_m2": 0.09, "contact_angle_degrees": 128, "metal_surface_energy_J_per_m2": 1.22, "ceramic_surface_energy_mean_of_both_faces_J_per_m2": 0.94, "first_layer_above_highest_ceramic_atom_angstrom": 2.49, "first_layer_to_nearest_ceramic_atom": {"Au–O": {"least_angstrom": 2.55, "mean_angstrom": 3.12}, "Au–Sc": {"least_angstrom": 3.69, "mean_angstrom": 4.14}, "Au–P": {"least_angstrom": 3.71, "mean_angstrom": 4.07}}, "in_the_top_angstrom_of_a_cell_of_the_bare_face": "2 O", "area_angstrom2": 114.0, "film_principal_strains": [-0.0015, -0.0195], "angle_as_laid_between_film_shortest_in_plane_bond_and_face_shortest_repeat_degrees": 0.0, "k_mesh": [4, 2, 1], "electron_barrier_with_HSE06_edges_eV": 2.56, "ceramic_HSE06_gap_on_its_mesh_eV": 6.75, "barrier_range_over_the_middle_atoms_eV": 0.16, "barrier_definition": "The bulk's HSE06 conduction edge, lined up on the electrostatic potential at the slab's middle atoms, less the slab's r²SCAN+rVV10 Fermi level. The range is the span of those atoms' line-ups. That span is between single sites of a thin, relaxed slab, and isn't the mean's error. In 173 test designs the innermost atoms alone moved the mean by at most about 0.25 eV.", "bulk_HSE06_and_r2SCAN_edges_seconds_on_16_CPUs": 99, "crystals": ["ScPO₄ is indexed in I41/amd, with a = 6.565 Å, c = 5.790 Å, as DFT relaxed it. It started from the Crystallography Open Database's entry 9001949, which PET-MAD relaxed first."], "structure_relaxed_by_PET_MAD": {"cell_angstrom": [[5.79, 0.0, 0.0], [0.0, 19.695, 0.0], [0.0, 0.0, 29.94]], "elements": ["O", "O", "O", "O", "O", "O", "Sc", "Sc", "Sc", "Sc", "Sc", "Sc", "P", "P", "P", "O", "O", "O", "P", "P", "P", "O", "O", "O", "O", "O", "O", "O", "O", "O", "O", "O", "O", "O", "O", "O", "O", "O", "O", "O", "O", "O", "Sc", "Sc", "Sc", "Sc", "Sc", "Sc", "P", "P", "P", "P", "P", "P", "O", "O", "O", "O", "O", "O", "O", "O", "O", "O", "O", "O", "O", "O", "O", "O", "O", "O", "O", "O", "O", "O", "O", "O", "Sc", "Sc", "Sc", "Sc", "Sc", "Sc", "P", "P", "P", "P", "P", "P", "O", "O", "O", "O", "O", "O", "O", "O", "O", "O", "O", "O", "O", "O", "O", "O", "O", "O", "Au", "Au", "Au", "Au", "Au", "Au", "Au", "Au", "Au", "Au", "Au", "Au", "Au", "Au", "Au", "Au", "Au", "Au", "Au", "Au", "Au", "Au", "Au", "Au", "Au", "Au", "Au", "Au", "Au", "Au", "Au", "Au", "Au", "Au", "Au", "Au", "Au", "Au", "Au", "Au", "Au", "Au", "Au", "Au", "Au", "Au", "Au", "Au", "Au", "Au", "Au", "Au", "Au", "Au", "Au", "Au", "Au", "Au", "Au", "Au", "Au", "Au", "Au", "Au"], "positions_angstrom": [[3.948, 0.001, 5.501], [3.948, 6.566, 5.501], [3.948, 13.131, 5.501], [3.288, 3.282, 5.5], [3.288, 9.847, 5.5], [3.288, 16.412, 5.5], [1.54, 3.284, 6.745], [1.54, 9.849, 6.745], [1.54, 16.414, 6.745], [5.697, 0.0, 6.744], [5.697, 6.565, 6.744], [5.697, 13.13, 6.744], [2.901, 0.0, 6.591], [2.901, 6.565, 6.591], [2.901, 13.13, 6.591], [1.876, 5.397, 6.571], [1.876, 11.962, 6.571], [1.876, 18.528, 6.571], [4.336, 3.283, 6.59], [4.336, 9.848, 6.59], [4.336, 16.413, 6.59], [1.878, 1.169, 6.576], [1.878, 7.734, 6.576], [1.878, 14.299, 6.576], [5.36, 2.115, 6.573], [5.36, 8.68, 6.573], [5.36, 15.245, 6.573], [5.359, 4.452, 6.573], [5.359, 11.017, 6.573], [5.359, 17.582, 6.573], [3.805, 19.693, 7.872], [3.805, 6.563, 7.872], [3.805, 13.128, 7.872], [3.431, 3.284, 7.872], [3.431, 9.849, 7.872], [3.431, 16.414, 7.872], [0.467, 19.694, 8.785], [0.467, 6.564, 8.785], [0.467, 13.129, 8.785], [0.98, 3.283, 8.785], [0.98, 9.848, 8.785], [0.98, 16.413, 8.785], [4.342, 0.0, 9.972], [4.342, 6.565, 9.972], [4.342, 13.13, 9.972], [2.895, 3.282, 9.972], [2.895, 9.848, 9.972], [2.895, 16.413, 9.972], [5.79, 3.282, 9.972], [5.79, 9.848, 9.972], [5.79, 16.413, 9.972], [1.447, 0.0, 9.972], [1.447, 6.565, 9.972], [1.447, 13.13, 9.972], [4.815, 4.47, 9.972], [4.815, 11.035, 9.972], [4.815, 17.6, 9.972], [2.422, 5.378, 9.972], [2.422, 11.943, 9.972], [2.422, 18.508, 9.972], [4.815, 2.095, 9.972], [4.815, 8.66, 9.972], [4.815, 15.225, 9.972], [2.422, 1.187, 9.972], [2.422, 7.752, 9.972], [2.422, 14.318, 9.972], [0.977, 3.283, 11.167], [0.976, 9.847, 11.167], [0.976, 16.413, 11.169], [0.47, -0.001, 11.167], [0.472, 6.566, 11.169], [0.47, 13.132, 11.167], [3.423, 3.282, 12.084], [3.422, 9.84, 12.088], [3.418, 16.411, 12.096], [3.812, 19.691, 12.088], [3.817, 6.57, 12.096], [3.811, 13.135, 12.085], [1.52, 3.281, 13.204], [1.519, 9.849, 13.206], [1.513, 16.413, 13.213], [5.718, 19.698, 13.205], [5.724, 6.565, 13.214], [5.718, 13.127, 13.204], [2.896, 19.694, 13.349], [2.897, 6.564, 13.351], [2.896, 13.13, 13.348], [4.34, 3.283, 13.345], [4.339, 9.848, 13.348], [4.339, 16.412, 13.352], [1.878, 1.169, 13.364], [1.882, 7.736, 13.375], [1.88, 14.301, 13.373], [5.358, 2.113, 13.366], [5.357, 8.676, 13.378], [5.357, 15.242, 13.372], [1.879, 5.394, 13.364], [1.878, 11.96, 13.363], [1.878, 18.523, 13.373], [5.356, 4.455, 13.368], [5.356, 11.018, 13.361], [5.352, 17.585, 13.372], [3.932, 19.704, 14.46], [3.93, 6.559, 14.467], [3.935, 13.123, 14.455], [3.303, 3.279, 14.455], [3.303, 9.858, 14.46], [3.305, 16.41, 14.467], [6.429, 1.47, 17.103], [5.008, 18.701, 17.135], [6.409, 6.394, 17.068], [4.983, 3.929, 17.126], [9.322, 1.472, 17.153], [7.879, 18.708, 17.125], [6.432, 11.316, 17.102], [4.983, 8.858, 17.12], [9.304, 6.394, 17.136], [7.849, 3.936, 17.133], [6.453, 16.243, 17.071], [5.006, 13.783, 17.14], [9.325, 11.318, 17.149], [7.852, 8.853, 17.129], [9.343, 16.241, 17.139], [7.875, 13.776, 17.124], [7.871, 2.292, 19.617], [6.427, 19.524, 19.623], [7.871, 7.212, 19.603], [6.423, 4.757, 19.616], [4.98, 2.291, 19.614], [9.321, 19.52, 19.61], [7.872, 12.138, 19.615], [6.425, 9.676, 19.621], [4.98, 7.213, 19.6], [9.319, 4.755, 19.598], [7.872, 17.06, 19.603], [6.428, 14.603, 19.615], [4.981, 12.138, 19.614], [9.32, 9.672, 19.607], [4.981, 17.059, 19.601], [9.322, 14.602, 19.598], [9.32, 3.112, 22.073], [7.873, 0.65, 22.073], [9.32, 8.035, 22.073], [7.873, 5.573, 22.073], [6.426, 3.112, 22.073], [4.978, 0.65, 22.073], [9.32, 12.959, 22.073], [7.873, 10.497, 22.073], [6.426, 8.035, 22.073], [4.978, 5.573, 22.073], [9.32, 17.883, 22.073], [7.873, 15.421, 22.073], [6.426, 12.959, 22.073], [4.978, 10.497, 22.073], [6.426, 17.883, 22.073], [4.978, 15.421, 22.073], [6.426, 1.47, 24.44], [4.978, 18.704, 24.44], [6.426, 6.394, 24.44], [4.978, 3.932, 24.44], [9.32, 1.47, 24.44], [7.873, 18.704, 24.44], [6.426, 11.318, 24.44], [4.978, 8.856, 24.44], [9.32, 6.394, 24.44], [7.873, 3.932, 24.44], [6.426, 16.242, 24.44], [4.978, 13.78, 24.44], [9.32, 11.318, 24.44], [7.873, 8.856, 24.44], [9.32, 16.242, 24.44], [7.873, 13.78, 24.44]]}, "structure_relaxed_by_DFT": {"cell_angstrom": [[5.79, 0.0, 0.0], [0.0, 19.695, 0.0], [0.0, 0.0, 29.94]], "elements": ["O", "O", "O", "O", "O", "O", "Sc", "Sc", "Sc", "Sc", "Sc", "Sc", "P", "P", "P", "O", "O", "O", "P", "P", "P", "O", "O", "O", "O", "O", "O", "O", "O", "O", "O", "O", "O", "O", "O", "O", "O", "O", "O", "O", "O", "O", "Sc", "Sc", "Sc", "Sc", "Sc", "Sc", "P", "P", "P", "P", "P", "P", "O", "O", "O", "O", "O", "O", "O", "O", "O", "O", "O", "O", "O", "O", "O", "O", "O", "O", "O", "O", "O", "O", "O", "O", "Sc", "Sc", "Sc", "Sc", "Sc", "Sc", "P", "P", "P", "P", "P", "P", "O", "O", "O", "O", "O", "O", "O", "O", "O", "O", "O", "O", "O", "O", "O", "O", "O", "O", "Au", "Au", "Au", "Au", "Au", "Au", "Au", "Au", "Au", "Au", "Au", "Au", "Au", "Au", "Au", "Au", "Au", "Au", "Au", "Au", "Au", "Au", "Au", "Au", "Au", "Au", "Au", "Au", "Au", "Au", "Au", "Au", "Au", "Au", "Au", "Au", "Au", "Au", "Au", "Au", "Au", "Au", "Au", "Au", "Au", "Au", "Au", "Au", "Au", "Au", "Au", "Au", "Au", "Au", "Au", "Au", "Au", "Au", "Au", "Au", "Au", "Au", "Au", "Au"], "positions_angstrom": [[3.948, 0.001, 5.501], [3.948, 6.566, 5.501], [3.948, 13.131, 5.501], [3.288, 3.282, 5.5], [3.288, 9.847, 5.5], [3.288, 16.412, 5.5], [1.54, 3.284, 6.745], [1.54, 9.849, 6.745], [1.54, 16.414, 6.745], [5.697, 0.0, 6.744], [5.697, 6.565, 6.744], [5.697, 13.13, 6.744], [2.901, 0.0, 6.591], [2.901, 6.565, 6.591], [2.901, 13.13, 6.591], [1.876, 5.397, 6.571], [1.876, 11.962, 6.571], [1.876, 18.528, 6.571], [4.336, 3.283, 6.59], [4.336, 9.848, 6.59], [4.336, 16.413, 6.59], [1.878, 1.169, 6.576], [1.878, 7.734, 6.576], [1.878, 14.299, 6.576], [5.36, 2.115, 6.573], [5.36, 8.68, 6.573], [5.36, 15.245, 6.573], [5.359, 4.452, 6.573], [5.359, 11.017, 6.573], [5.359, 17.582, 6.573], [3.805, 19.693, 7.872], [3.805, 6.563, 7.872], [3.805, 13.128, 7.872], [3.431, 3.284, 7.872], [3.431, 9.849, 7.872], [3.431, 16.414, 7.872], [0.467, 19.694, 8.785], [0.467, 6.564, 8.785], [0.467, 13.129, 8.785], [0.98, 3.283, 8.785], [0.98, 9.848, 8.785], [0.98, 16.413, 8.785], [4.342, 0.0, 9.972], [4.342, 6.565, 9.972], [4.342, 13.13, 9.972], [2.895, 3.282, 9.972], [2.895, 9.848, 9.972], [2.895, 16.413, 9.972], [5.79, 3.282, 9.972], [5.79, 9.848, 9.972], [5.79, 16.413, 9.972], [1.447, 0.0, 9.972], [1.447, 6.565, 9.972], [1.447, 13.13, 9.972], [4.815, 4.47, 9.972], [4.815, 11.035, 9.972], [4.815, 17.6, 9.972], [2.422, 5.378, 9.972], [2.422, 11.943, 9.972], [2.422, 18.508, 9.972], [4.815, 2.095, 9.972], [4.815, 8.66, 9.972], [4.815, 15.225, 9.972], [2.422, 1.187, 9.972], [2.422, 7.752, 9.972], [2.422, 14.318, 9.972], [0.983, 3.283, 11.158], [0.982, 9.846, 11.159], [0.982, 16.413, 11.16], [0.465, -0.001, 11.159], [0.465, 6.565, 11.16], [0.465, 13.132, 11.159], [3.421, 3.286, 12.048], [3.421, 9.842, 12.052], [3.417, 16.414, 12.062], [3.815, 19.689, 12.052], [3.818, 6.566, 12.061], [3.816, 13.134, 12.048], [1.514, 3.279, 13.213], [1.512, 9.85, 13.218], [1.507, 16.411, 13.226], [5.724, 19.698, 13.216], [5.727, 6.563, 13.223], [5.724, 13.126, 13.213], [2.895, 19.695, 13.309], [2.89, 6.564, 13.311], [2.895, 13.13, 13.305], [4.343, 3.281, 13.304], [4.342, 9.848, 13.308], [4.345, 16.411, 13.312], [1.879, 1.17, 13.32], [1.879, 7.736, 13.332], [1.882, 14.302, 13.331], [5.359, 2.112, 13.316], [5.354, 8.674, 13.335], [5.357, 15.239, 13.328], [1.878, 5.392, 13.326], [1.88, 11.959, 13.319], [1.882, 18.522, 13.337], [5.355, 4.454, 13.328], [5.359, 11.017, 13.32], [5.356, 17.584, 13.333], [3.932, 19.708, 14.417], [3.921, 6.56, 14.427], [3.933, 13.12, 14.412], [3.307, 3.272, 14.412], [3.307, 9.86, 14.418], [3.311, 16.408, 14.426], [6.429, 1.537, 16.853], [5.006, 18.768, 16.938], [6.427, 6.461, 16.844], [4.997, 4.003, 16.934], [9.322, 1.549, 16.97], [7.858, 18.78, 16.926], [6.428, 11.382, 16.852], [4.998, 8.932, 16.935], [9.317, 6.47, 16.96], [7.844, 4.006, 16.927], [6.439, 16.309, 16.836], [5.005, 13.856, 16.939], [9.318, 11.395, 16.969], [7.847, 8.92, 16.926], [9.33, 16.317, 16.963], [7.852, 13.846, 16.919], [7.866, 2.315, 19.346], [6.424, 19.557, 19.355], [7.872, 7.238, 19.34], [6.427, 4.787, 19.355], [4.985, 2.313, 19.345], [9.319, 19.539, 19.343], [7.867, 12.162, 19.345], [6.43, 9.71, 19.356], [4.987, 7.236, 19.338], [9.32, 4.772, 19.333], [7.866, 17.084, 19.338], [6.426, 14.634, 19.353], [4.986, 12.16, 19.344], [9.322, 9.692, 19.342], [4.983, 17.083, 19.338], [9.318, 14.618, 19.333], [9.318, 3.06, 21.74], [7.87, 0.598, 21.74], [9.318, 7.983, 21.74], [7.87, 5.522, 21.74], [6.423, 3.06, 21.74], [4.976, 0.598, 21.74], [9.318, 12.907, 21.74], [7.87, 10.445, 21.74], [6.423, 7.983, 21.74], [4.976, 5.522, 21.74], [9.318, 17.831, 21.74], [7.87, 15.369, 21.74], [6.423, 12.907, 21.74], [4.976, 10.445, 21.74], [6.423, 17.831, 21.74], [4.976, 15.369, 21.74], [6.423, 1.418, 24.107], [4.976, 18.652, 24.107], [6.423, 6.342, 24.107], [4.976, 3.88, 24.107], [9.318, 1.418, 24.107], [7.87, 18.652, 24.107], [6.423, 11.266, 24.107], [4.976, 8.804, 24.107], [9.318, 6.342, 24.107], [7.87, 3.88, 24.107], [6.423, 16.19, 24.107], [4.976, 13.728, 24.107], [9.318, 11.266, 24.107], [7.87, 8.804, 24.107], [9.318, 16.19, 24.107], [7.87, 13.728, 24.107]]}, "run_times": ["search of a film's placings with PET-MAD (172 atoms): 97 s on 16 vCPUs (AMD EPYC).", "r²SCAN+rVV10 relaxation of a slab, 5 runs (64 to 172 atoms): 63 to 1,615 s each on 16 vCPUs (AMD EPYC, Intel Xeon).", "r²SCAN+rVV10 levels of a slab (172 atoms): 153 s on 16 vCPUs (AMD EPYC)."]}